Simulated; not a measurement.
{"formula": "MgIn2TiO6", "space_group": "R3", "property": "surface energy and band edges", "of": {"face": "(1 1 -2 0)", "terminations": ["O, with O at 0.25 Å and O at 0.44 Å beneath it as cut", "2 O, with O at 0.33 Å beneath it as cut"]}, "method": {"name": "r²SCAN on a slab, with HSE06 for the band edges that are marked so", "program": "dft", "known_error": "In our tests on ten faces, ionisation energies were on average 0.4 eV off in HSE06 and 0.8 in r²SCAN, and up to 1.1 and 1.7 too low (MgO), and seven faces' affinities 0.3 and 0.4 eV off on average, and up to 0.9 and 1.2; the surface energy is untested."}, "notes": ["The band edges are the crystal's own, and leave out the face's states in the gap, which either side may hold.", "The slab's two sides differ, so its energy and stress are their means, and any pair of numbers is in the order of the terminations.", "The slab is bare and stoichiometric. A learned potential (PET-OMat) chose its cut and starting positions, from which r²SCAN relaxed it, with its middle held. A reconstruction may have been missed.", "The remaining notes are on the crystal's structure and ground state.", "In a wide-gap oxide of Ti, V, Nb, Ta, Mo or W, the gap in r²SCAN is typically 0 to 15% below the measured edge of absorption, by our tests."], "values": {"mean_surface_energy_J_per_m2": 1.36, "ionisation_energy_eV": [7.06, 7.34], "electron_affinity_eV": [3.71, 4.0], "ionisation_energy_hse06_eV": [7.76, 8.04], "electron_affinity_hse06_eV": [3.42, 3.71], "filled_surface_states_above_valence_top_eV": 0.46, "empty_surface_states_below_conduction_bottom_eV": 0.32, "mean_tensile_surface_stress_averaged_over_directions_N_per_m": 1.7, "outer_atoms_move_out_from_slab_middle_A": [{"O": -0.22}, {"O": -0.11}]}, "structure": {"cell": {"a": 5.292, "c": 14.084}, "sites": [["Mg", "3a", 0, 0, 0], ["In", "3a", 0, 0, 0.2188], ["In", "3a", 0, 0, 0.7144], ["Ti", "3a", 0, 0, 0.502], ["O", "9b", 0.0045, 0.3776, 0.772], ["O", "9b", 0.0237, 0.7215, 0.6011]], "relaxed_in": "r²SCAN", "starting_structure": "a calculated one from the Alexandria database", "slab": {"atoms": 60, "thickness_A": 15.9, "surface_cell": {"a": 5.6, "b": 7.71, "gamma": 85.5}}}, "ground_state": {"method": "r²SCAN", "program": "dft", "energy_above_hull_meV_per_atom": 54, "magnetic_order": "none"}, "notes_on_the_results": {"notes": ["Relaxing forms new In–O bonds of 2.13 Å in place of severed ones.", "The cut breaks 9.3 In–O (2.09 to 2.29 Å), 4.6 Mg–O (2.02 to 2.22 Å) and 4.6 Ti–O (1.90 to 2.08 Å) bonds per nm², for the two new faces together."]}, "run_times": {"this_property": ["The learned potential PET-OMat, first guess at the structure, which DFT may not use (10 atoms): 11 s on 4 vCPUs (AMD EPYC).", "The learned potential PET-OMat, screening and relaxations of candidate slabs, 6 runs (at most 128 atoms): from 59 s (1 face) to 11 min (14 faces) on 16 vCPUs (AMD EPYC), summing to 19 min.", "r²SCAN single point, 20 runs: from 14 s (20 atoms, 72 k-points) to 6.2 min (90 atoms, 55 k-points, cell with vacuum) on 16 vCPUs, summing to 34 min.", "r²SCAN single point, 7 runs: from 12 s (10 atoms, 108 k-points) to 57 s (40 atoms, 6 k-points, cell with vacuum) on 4 vCPUs (Intel Xeon), summing to 2.2 min.", "r²SCAN relaxation in a fixed cell, 2 runs (9 k-points, cell with vacuum): 37 s (40 atoms, 6 steps) and 1.8 min (60 atoms, 7 steps) on 16 vCPUs (Intel Xeon).", "r²SCAN single point with band energies (60 atoms, 12 k-points, bands at 29 k-points, cell with vacuum): 1.9 min on 16 vCPUs (Intel Xeon).", "r²SCAN single point with band energies (10 atoms, 4×4×4 k-mesh, bands at 1 k-point): 6 s on 4 vCPUs (Intel Xeon).", "HSE06 single point with band energies (10 atoms, 4×4×4 k-mesh, bands at 2 k-points): 17 s on 16 vCPUs (AMD EPYC).", "HSE06 single point (40 atoms, 6 k-points, cell with vacuum): 73 s on 16 vCPUs (Intel Xeon).", "Together these used 16 vCPU-hours.", "These runs were for 7 cuts of its faces together."]}}